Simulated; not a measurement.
{"formula": "CsSCN", "space_group": "Pnma", "property": "the elastic constants, and the bulk, shear and Young's moduli", "method": {"name": "small strains, starting from the crystal as relaxed in RPBE", "program": "our DFT code", "run_in": "RPBE", "as_run": ["Our DFT code strained the relaxed crystal, in RPBE."], "by_quantity": ["elastic constant C₁₁, elastic constant C₁₂, elastic constant C₁₃, elastic constant C₃₃, elastic constant C₄₄, elastic constant C₆₆: RPBE; from a calculation that gave no moduli"], "in_general": "The cell is strained slightly along each independent direction, its atoms are relaxed, and the elastic constants are read from the stresses, in the ground state's own method and magnetic order. The moduli are Hill's means for a dense polycrystal at 0 K. They say how a perfect crystal gives at first, and nothing of when it yields or breaks. Our DFT code, VASP or ABINIT gives the forces and stresses, and our own scripts fit the constants to them. Outside our DFT code they also relax the atoms, and they correct VASP's stress for its cutoff."}, "notes": ["Our DFT code strained the relaxed crystal, in RPBE."], "caution": "Some of these results are doubtful; see the notes after them.", "values": {"bulk_modulus_in_GPa": null, "shear_modulus_in_GPa": null, "Young's_modulus_in_GPa": null}, "structure": {"cell": {"a": 8.632, "b": 7.603, "c": 9.051}, "sites": [["Cs", "4c", 0.2583, 0.25, 0.0607], ["C", "4c", 0.2889, 0.25, 0.4979], ["N", "4c", 0.3843, 0.25, 0.4029], ["S", "4c", 0.1556, 0.25, 0.6291]], "relaxed_in": "RPBE", "starting_structure": "a calculated one from the Materials Project"}, "notes_on_the_results": {"notes": ["Elastic constants in GPa (atoms relaxed under strains of about 1%, x along a and y in the plane of a and b): C₁₁ = 9.8, C₁₂ = 1.1, C₁₃ = 5.1, C₂₂ = 8.0, C₂₃ = 2.2, C₃₃ = 8.4, C₄₄ = 1.2, C₅₅ = 2.5, C₆₆ = −1.9.", "The crystal is mechanically unstable, and has no moduli: the strain ε₆ lowers its energy. That strain's stiffness is so near zero that a small error could reverse this."], "on_the_method": {"caveats": ["The crystal is mechanically unstable, and has no moduli: the strain ε₆ lowers its energy. That strain's stiffness is so near zero that a small error could reverse this."]}}, "run_times": {"this_calculation": ["Our DFT code, RPBE relaxation in a fixed cell for the elastic constants, 6 runs (16 atoms, 36 k-points): from 8 s (5 steps) to 15 s (6 steps) on 16 vCPUs, summing to 69 s.", "Our DFT code, RPBE relaxation in a fixed cell for the elastic constants (16 atoms, 36 k-points, 1 step): 13 s on 4 vCPUs (Intel Xeon).", "Together these used 19 vCPU-minutes."]}}